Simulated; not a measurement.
{"formula": "PuPO4", "space_group": "P2_1/c", "property": "relaxed structure and formation energy", "method": {"name": "r²SCAN", "program": "dft", "known_error": "On compounds of Pa to Cm in our tests, with or without rVV10, it missed over 50 measured formation enthalpies by 0.07 to 0.08 eV per atom and 147 volumes by 2.2% on average."}, "notes": ["A learned potential took the relaxation's first steps, and DFT finished it. No distortion of lower symmetry was looked for, except any that an order of spins or orbitals brings, so the crystal may be unstable against one.", "The values with spin–orbit coupling rest on a further run, with no atom moved and the spins started along c. All the others leave it out. With Pa to Cm we haven't tested the coupling's effect on the formation energy against measurement, and it can differ much between functionals and between programs.", "The hull is built from a list of measured and predicted phases of these elements, in the same method. Most of those were relaxed by a learned potential and then loosely by DFT, which in a few left the potential's cell as it was.", "In our tests the cohesive energies of Th to Cm missed by up to 1 eV per atom.", "The density takes Pu's mass number as 244.", "A label such as O1 counts that element's sites, in the structure's order.", "Our list of phases has no other structure of this formula, so none was compared.", "A partly filled 5f shell has several states in r²SCAN, and a calculation can end in one that is up to 0.1 eV per atom above the lowest, with another gap and another ranking of the magnetic orders.", "The moments on plutonium are the spins alone, without the orbital moment, which opposes the spin and is usually as large or larger. The real moments on plutonium, and their order, may be quite different, or they may vanish. With five 5f electrons plutonium's real moment is about 1 μB at most, and with six it is zero, so a larger spin here doesn't mean a larger real moment.", "Plutonium has no stable isotope, so this crystal is radioactive.", "With spin–orbit coupling a gap in r²SCAN is usually too narrow, so it needn't be nearer the real one than the gap without.", "r²SCAN can choose the wrong magnetic order, or give one to a crystal that really has none."], "caution": "Some of these results are doubtful; see the notes after them.", "values": {"formation_energy_eV_per_atom": -3.099, "energy_above_hull_meV_per_atom": 0, "cohesive_energy_eV_per_atom": 6.1, "band_gap_eV": 0.93, "gap_is_direct": false, "least_direct_gap_eV": 0.95, "density_g_per_cm3": 7.62, "volume_Å3_per_atom": 12.32, "magnetic_order": "ferromagnetic", "kind_of_order_is_decided_in_this_method": false, "net_moment_μB_per_formula_unit": 5.0, "formation_energy_with_spin_orbit_eV_per_atom": -3.075, "band_gap_with_spin_orbit_eV": 0.76, "dimensions_of_bonding": 3, "is_polar": false, "nearest_neighbours_Å": {"P–O": 1.53, "Pu–O": 2.41}, "neighbours": {"Pu": "9 O at 2.41 to 2.75 Å [1 more O at 3.15 Å]", "P": "4 O (1 at 1.53, 2 at 1.54 and 1 at 1.55 Å)", "O1": "1 P at 1.55 Å and 3 Pu (1 at 2.61, 1 at 2.63 and 1 at 2.75 Å)", "O2": "1 P at 1.54 Å and 2 Pu at 2.43 and 2.51 Å", "O3": "1 P at 1.54 Å and 2 Pu at 2.46 and 2.56 Å", "O4": "1 P at 1.53 Å and 2 Pu at 2.41 and 2.49 Å"}, "lowest_mixture_of_other_formulas": [{"formula": "Pu2O(PO4)2", "space_group": "Cmce", "share_of_atoms": 0.867, "formation_energy_eV_per_atom": -2.954, "structure_is_by_analogy": true}, {"formula": "PuO2", "space_group": "Fm-3m", "share_of_atoms": 0.1, "formation_energy_eV_per_atom": -3.581, "structure_is_from": "the Materials Project"}, {"formula": "P", "share_of_atoms": 0.033}], "energy_above_that_mixture_meV_per_atom": -181}, "measured": ["Measured: density 7.55 g/cm³ (monoclinic)."], "structure": {"cell": {"a": 6.428, "b": 7.023, "c": 8.133, "beta": 126.36}, "sites": [["Pu", "4e", 0.1838, 0.1658, 0.2864], ["P", "4e", 0.3051, 0.6655, 0.1909], ["O", "4e", 0.1117, 0.6669, 0.6117], ["O", "4e", 0.1925, 0.509, 0.2495], ["O", "4e", 0.3306, 0.6062, 0.0212], ["O", "4e", 0.4174, 0.2189, 0.1315]], "relaxed_in": "r²SCAN", "before_relaxation": {"source": "a calculated one from the Materials Project", "space_group": "P2_1/c", "cell": {"a": 6.42, "b": 7, "c": 8.123, "beta": 126.46}, "sites": [["Pu", "4e", 0.1823, 0.1651, 0.2849], ["P", "4e", 0.3068, 0.6654, 0.1928], ["O", "4e", 0.1143, 0.6661, 0.6141], ["O", "4e", 0.1935, 0.5088, 0.2506], ["O", "4e", 0.3312, 0.6062, 0.0227], ["O", "4e", 0.4155, 0.2182, 0.1294]]}}, "notes_on_the_results": {"notes": ["The lowest orders that were compared lie within 1 meV per magnetic atom of each other, so in this method the crystal would order only below about 10 K, if at all, unless other pairs of spins couple more strongly.", "Through its 9 O, Pu shares edges with 6 Pu and 2 P, and corners with 5 P. Through its 4 O, P shares edges with 2 Pu, and corners with 5 Pu.", "The formation energy is relative to distorted δ-Pu (not its usual form, antiferromagnetic in r²SCAN, unlike the real metal), black P (measured enthalpies usually start from red P or else from white P, which lies higher) and O₂ molecules.", "The relaxed crystal is itself among the listed phases, one from the Materials Project, and the Materials Project or the COD lists a sample in its space group.", "The magnetic order is undecided, since the lowest states are too close to rank with confidence.", "The band gap is indirect, from Γ to a point near k = (0, 0.38, 0). Both edges of the gap belong to the majority spin. The least direct gap within one spin lies at a point near k = (0, 0.25, 0). r²SCAN puts the filled 5f levels of plutonium too high and the empty ones too low, so the real gap may be much wider than r²SCAN's, as it was by 1.5 to 2 eV in our tests of three dioxides. Here k is in the reciprocal axes of the conventional cell."]}, "run_times": {"relaxation_and_ground_state": ["The learned potential PET-OMat, first guess at the structure, which DFT may not use (24 atoms): 12 s on 4 vCPUs (Intel Xeon).", "r²SCAN single point (24 atoms, 36 k-points, spin-polarised): 60 s on 4 vCPUs (AMD EPYC).", "r²SCAN single point, 20 runs (spin-polarised): from 22 s (24 atoms, 72 k-points, light settings) to 4.3 min (24 atoms, 144 k-points) on 16 vCPUs (AMD EPYC), summing to 20 min.", "r²SCAN relaxation (24 atoms, 60 k-points, spin-polarised, 8 steps): 3.5 min on 16 vCPUs (AMD EPYC).", "r²SCAN single point with band energies, 3 runs (24 atoms, spin-polarised): from 36 s (40 k-points, bands at 21 k-points) to 1.8 min (144 k-points, bands at 161 k-points) on 16 vCPUs (AMD EPYC), summing to 3.6 min.", "r²SCAN+SOC single point with band energies, 2 runs (24 atoms, 40 k-points): 4.1 min (bands at 21 k-points) and 16 min (with a search for the band edges over many further k-points) on 16 vCPUs (AMD EPYC).", "Together these used 13 vCPU-hours."]}}